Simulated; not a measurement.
{"formula": "Zr2(PO4)2(SeO4)", "space_group": "Cc", "property": "electric field gradients and quadrupole couplings", "method": {"name": "r²SCAN", "program": "dft", "known_error": "In our tests on 74 crystals, 83 quadrupole couplings of various elements lay typically 10% from the measured ones, and within 25% four times in five, though small ones can be far off."}, "notes": ["The gradients are for atoms at rest. Vzz is the tensor's principal value of largest size. A coupling is the size of eQVzz/h, for the isotope's tabulated quadrupole moment Q (Stone, IAEA, INDC(NDS)-0833, 2021). A site's number counts its element's sites in the structure's order.", "The remaining notes are on the crystal's structure and ground state.", "The gap in r²SCAN is typically 20 to 30% too narrow, by our tests."], "caution": "Some of these results are doubtful; see the notes after them.", "values": {"sites": {"Zr1": {"Vzz_1e21_V_per_m2": -3.22, "asymmetry": 0.69, "isotope": "91Zr", "quadrupole_coupling_size_MHz": 13.7, "highest_NQR_line_MHz": 3.82}, "Zr2": {"Vzz_1e21_V_per_m2": 7.98, "asymmetry": 0.29, "isotope": "91Zr", "quadrupole_coupling_size_MHz": 34.0, "highest_NQR_line_MHz": 10.0}, "P1": {"Vzz_1e21_V_per_m2": -1.4, "asymmetry": 0.25}, "P2": {"Vzz_1e21_V_per_m2": 0.91, "asymmetry": 0.62}, "Se": {"Vzz_1e21_V_per_m2": 2.45, "asymmetry": 0.86}, "O1": {"Vzz_1e21_V_per_m2": 8.98, "asymmetry": 0.05, "Vzz_axis": "towards a neighbouring P", "isotope": "17O", "quadrupole_coupling_size_MHz": 5.56, "highest_NQR_line_MHz": 1.67}, "O2": {"Vzz_1e21_V_per_m2": 9.12, "asymmetry": 0.02, "Vzz_axis": "towards a neighbouring P", "isotope": "17O", "quadrupole_coupling_size_MHz": 5.65, "highest_NQR_line_MHz": 1.69}, "O3": {"Vzz_1e21_V_per_m2": 17.1, "asymmetry": 0.05, "Vzz_axis": "towards a neighbouring Se", "isotope": "17O", "quadrupole_coupling_size_MHz": 10.6, "highest_NQR_line_MHz": 3.17}, "O4": {"Vzz_1e21_V_per_m2": 9.81, "asymmetry": 0.05, "Vzz_axis": "towards a neighbouring P", "isotope": "17O", "quadrupole_coupling_size_MHz": 6.07, "highest_NQR_line_MHz": 1.82}, "O5": {"Vzz_1e21_V_per_m2": 9.46, "asymmetry": 0.06, "Vzz_axis": "towards a neighbouring P", "isotope": "17O", "quadrupole_coupling_size_MHz": 5.85, "highest_NQR_line_MHz": 1.75}, "O6": {"Vzz_1e21_V_per_m2": 9.46, "asymmetry": 0.14, "Vzz_axis": "towards a neighbouring P", "isotope": "17O", "quadrupole_coupling_size_MHz": 5.85, "highest_NQR_line_MHz": 1.75}, "O7": {"Vzz_1e21_V_per_m2": 9.28, "asymmetry": 0.03, "Vzz_axis": "towards a neighbouring P", "isotope": "17O", "quadrupole_coupling_size_MHz": 5.74, "highest_NQR_line_MHz": 1.72}, "O8": {"Vzz_1e21_V_per_m2": 9.33, "asymmetry": 0.08, "Vzz_axis": "towards a neighbouring P", "isotope": "17O", "quadrupole_coupling_size_MHz": 5.77, "highest_NQR_line_MHz": 1.73}, "O9": {"Vzz_1e21_V_per_m2": 9.57, "asymmetry": 0.07, "Vzz_axis": "towards a neighbouring P", "isotope": "17O", "quadrupole_coupling_size_MHz": 5.92, "highest_NQR_line_MHz": 1.77}, "O10": {"Vzz_1e21_V_per_m2": 17.1, "asymmetry": 0.11, "Vzz_axis": "towards a neighbouring Se", "isotope": "17O", "quadrupole_coupling_size_MHz": 10.6, "highest_NQR_line_MHz": 3.16}, "O11": {"Vzz_1e21_V_per_m2": 17.4, "asymmetry": 0.03, "Vzz_axis": "towards a neighbouring Se", "isotope": "17O", "quadrupole_coupling_size_MHz": 10.8, "highest_NQR_line_MHz": 3.24}, "O12": {"Vzz_1e21_V_per_m2": 17.7, "asymmetry": 0.08, "Vzz_axis": "towards a neighbouring Se", "isotope": "17O", "quadrupole_coupling_size_MHz": 11.0, "highest_NQR_line_MHz": 3.29}}}, "structure": {"cell": {"a": 15.538, "b": 9.019, "c": 9.275, "beta": 124.07}, "sites": [["Zr", "4a", 0, 0.2306, 0], ["Zr", "4a", 0.2155, 0.2543, 0.6441], ["P", "4a", 0.1124, 0.0274, 0.8272], ["P", "4a", 0.2472, 0.3933, 0.3257], ["Se", "4a", 0.4588, 0.0964, 0.8075], ["O", "4a", 0.0332, 0.068, 0.1702], ["O", "4a", 0.0485, 0.1234, 0.8715], ["O", "4a", 0.0617, 0.3231, 0.4692], ["O", "4a", 0.1473, 0.3209, 0.1747], ["O", "4a", 0.1702, 0.1279, 0.7764], ["O", "4a", 0.1859, 0.072, 0.4809], ["O", "4a", 0.2422, 0.4389, 0.7904], ["O", "4a", 0.2549, 0.368, 0.4967], ["O", "4a", 0.3447, 0.3296, 0.3446], ["O", "4a", 0.3646, 0.1668, 0.8156], ["O", "4a", 0.463, 0.0821, 0.3317], ["O", "4a", 0.4433, 0.127, 0.6218]], "relaxed_in": "r²SCAN", "starting_structure": "a guess, made by putting other elements into another crystal's structure, and relaxing or resizing it with learned potentials"}, "ground_state": {"method": "r²SCAN", "program": "dft", "energy_above_hull_meV_per_atom": 0, "magnetic_order": "none"}, "notes_on_the_results": {"notes": ["By Löwdin's projections, O11's p orbital along the axis of Vzz holds 1.38 electrons, and the two across it 1.80 each on average; O12's p orbital along the axis of Vzz holds 1.37 electrons, and the two across it 1.80 each on average; O3's p orbital along the axis of Vzz holds 1.39 electrons, and the two across it 1.80 each on average. These counts move charge from anions to cations, so they compare only between sites with like neighbours, and to about 0.03 electron. In our tests such counts followed large changes of a gradient, but not always those of about 10%.", "Where the asymmetry is near 1, Vzz's sign and axis say little."]}, "run_times": {"this_property": ["r²SCAN single point with electric field gradients (34 atoms, 72 k-points): 24 s on 16 vCPUs (AMD EPYC).", "r²SCAN single point (34 atoms, 72 k-points): 33 s on 16 vCPUs (AMD EPYC).", "Together these used 15 vCPU-minutes."]}}